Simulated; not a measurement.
{"formula": "Ta11Nb4B20", "space_group": "Immm", "property": "relaxed structure and formation energy", "method": {"name": "r²SCAN", "program": "dft", "known_error": "On alloys and other crystals with few anions or none in our tests, it missed measured formation enthalpies by 0.05 eV per atom and volumes by 1.5% on average. Its competing phases and elements may have used any of our builds. Put on one zero, their energies agreed within 0.13 meV per atom in nine of ten, but about one magnetic run in fifty ended in another state."}, "notes": ["A learned potential took the relaxation's first steps, and DFT finished it. No distortion of lower symmetry was looked for, except any that an order of spins or orbitals brings, so the crystal may be unstable against one.", "The values with spin–orbit coupling rest on a further run, with no atom moved. All the others leave it out.", "The hull is built from a list of measured and predicted phases of these elements, in the same method. Most of those were relaxed by a learned potential and then loosely by DFT, which in a few left the potential's cell as it was.", "In our tests the cohesive energies of 22 transition metals missed by 0.4 eV per atom on average, and a compound carries its elements' errors in proportion.", "The states at the Fermi level are averaged over about 0.1 eV.", "A label such as Ta1 counts that element's sites, in the structure's order.", "The formation energy is relative to bcc Ta, bcc Nb and α-rhombohedral B.", "Our list of phases has no other structure of this formula, so none was compared."], "values": {"formation_energy_eV_per_atom": -0.841, "energy_above_hull_meV_per_atom": 0, "cohesive_energy_eV_per_atom": 7.61, "band_gap_eV": 0.0, "states_at_fermi_level_per_eV_per_atom": 0.25, "unenhanced_sommerfeld_coefficient_mJ_per_K2_per_mol_of_atoms": 0.6, "density_g_per_cm3": 11.82, "volume_Å3_per_atom": 10.35, "magnetic_order": "none", "formation_energy_with_spin_orbit_eV_per_atom": -0.841, "band_gap_with_spin_orbit_eV": 0.0, "states_at_fermi_level_with_spin_orbit_per_eV_per_atom": 0.25, "dimensions_of_bonding": 3, "is_polar": false, "nearest_neighbours_Å": {"B–B": 1.79, "Ta–B": 2.36, "Nb–B": 2.45}, "neighbours": {"Ta1": "12 B (8 at 2.44 and 4 at 2.49 Å) and 8 Ta (4 at 3.03, 2 at 3.14 and 2 at 3.29 Å)", "Ta2": "7 B (2 at 2.36, 4 at 2.39 and 1 at 2.54 Å) and 10 Ta at 2.91 to 3.29 Å", "Ta3, Ta4, Ta5 and Ta6": "7 B at 2.36 to 2.54 Å, 8 Ta at 2.91 to 3.29 Å and 2 Nb at 3.03 Å", "Nb1 and Nb2": "12 B at 2.45 to 2.50 Å, 4 Ta at 3.03 Å and 4 Nb at 3.14 to 3.29 Å", "B1, B2, B3 and B4": "3 B at 1.81 to 1.85 Å, 2 Ta at 2.36 Å and 4 Nb at 2.45 Å", "B5": "3 B (1 at 1.79 and 2 at 1.85 Å) and 6 Ta (2 at 2.36 and 4 at 2.44 Å)", "B6, B7, B8 and B9": "2 B at 1.85 Å (116° apart), 5 Ta at 2.38 to 2.54 Å and 2 Nb at 2.50 Å", "B10": "2 B at 1.85 Å (116° apart) and 7 Ta (4 at 2.39, 2 at 2.49 and 1 at 2.54 Å)"}, "lowest_mixture_of_other_formulas": [{"formula": "Ta2NbB4", "space_group": "Immm", "share_of_atoms": 0.8, "formation_energy_eV_per_atom": -0.844, "structure_is_from": "OQMD"}, {"formula": "Ta3B4", "space_group": "Immm", "share_of_atoms": 0.2, "formation_energy_eV_per_atom": -0.827, "structure_is_from": "the Materials Project"}], "energy_above_that_mixture_meV_per_atom": 0}, "structure": {"cell": {"a": 3.135, "b": 3.295, "c": 70.118}, "sites": [["Ta", "2a", 0, 0, 0], ["Ta", "4j", 0.5, 0, 0.0369], ["Ta", "4j", 0.5, 0, 0.1629], ["Ta", "4j", 0.5, 0, 0.237], ["Ta", "4j", 0.5, 0, 0.363], ["Ta", "4j", 0.5, 0, 0.4371], ["Nb", "4i", 0, 0, 0.2], ["Nb", "4i", 0, 0, 0.4001], ["B", "4i", 0, 0, 0.0871], ["B", "4i", 0, 0, 0.1128], ["B", "4i", 0, 0, 0.2871], ["B", "4i", 0, 0, 0.3129], ["B", "4i", 0, 0, 0.4872], ["B", "4j", 0.5, 0, 0.0732], ["B", "4j", 0.5, 0, 0.1267], ["B", "4j", 0.5, 0, 0.2732], ["B", "4j", 0.5, 0, 0.3268], ["B", "4j", 0.5, 0, 0.4733]], "relaxed_in": "r²SCAN", "before_relaxation": {"source": "a guess, made by putting other elements into another crystal's structure, and relaxing or resizing it with learned potentials", "space_group": "Immm", "cell": {"a": 3.142, "b": 3.298, "c": 70.021}, "sites": [["Ta", "2a", 0, 0, 0], ["Ta", "4j", 0.5, 0, 0.0368], ["Ta", "4j", 0.5, 0, 0.1629], ["Ta", "4j", 0.5, 0, 0.237], ["Ta", "4j", 0.5, 0, 0.3631], ["Ta", "4j", 0.5, 0, 0.4372], ["Nb", "4i", 0, 0, 0.1999], ["Nb", "4i", 0, 0, 0.4002], ["B", "4i", 0, 0, 0.0869], ["B", "4i", 0, 0, 0.1127], ["B", "4i", 0, 0, 0.2872], ["B", "4i", 0, 0, 0.313], ["B", "4i", 0, 0, 0.4873], ["B", "4j", 0.5, 0, 0.073], ["B", "4j", 0.5, 0, 0.1266], ["B", "4j", 0.5, 0, 0.2732], ["B", "4j", 0.5, 0, 0.3269], ["B", "4j", 0.5, 0, 0.4734]]}}, "notes_on_the_results": {"notes": ["The relaxed crystal is itself among the listed phases, one built by analogy with a form of Nb₄Mo₁₁B₂₀.", "No lower state came from starting with parallel or opposed spins."]}, "run_times": {"relaxation_and_ground_state": ["The learned potential PET-MAD, first guess at the structure, which DFT may not use (35 atoms): 11 s on 4 vCPUs (AMD EPYC).", "r²SCAN single point, 15 runs: from 13 s (35 atoms, 121 k-points, light settings) to 3.0 min (70 atoms, 120 k-points, spin-polarised, light settings) on 16 vCPUs (AMD EPYC), summing to 13 min.", "r²SCAN relaxation, 2 runs (35 atoms): 17 s (169 k-points, 5 steps) and 28 s (289 k-points, 4 steps) on 16 vCPUs (AMD EPYC).", "r²SCAN single point with band energies (35 atoms, 169 k-points, bands at 171 k-points): 33 s on 16 vCPUs (AMD EPYC).", "r²SCAN single point with density of states (35 atoms, 81 k-points, 648-point k-mesh for the density of states): 21 s on 16 vCPUs (AMD EPYC).", "r²SCAN+SOC single point with density of states (35 atoms, 81 k-points, 648-point k-mesh for the density of states): 1.8 min on 16 vCPUs (AMD EPYC).", "Together these used 4.4 vCPU-hours."]}}